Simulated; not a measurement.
{"material": "amorphous Hf₀.₈Ge₀.₂O₂ on Si", "family": "amorphous insulators on silicon, germanium and other cubic channels", "design": {"channel": "Si", "host": "Hf", "guest": "Ge", "share": 0.2, "nitrogen": 0}, "what": "one cell of amorphous Hf₀.₈Ge₀.₂O₂", "formula": "Hf28Ge7O70", "method": "Quenched from the melt with the learned potential PET-MAD, which also gave the vibrations, and relaxed with its cell in r²SCAN (our DFT code). The gap with vibrations is from one snapshot, so its difference from the gap at rest is noisy. A gap is at Γ. It passes over one filled level for every 20 anions, and up to as many empty ones that are spread over fewer than ten atoms. The optical permittivity is from r²SCAN in VASP.", "check_against_measurements": {"summary": "This method failed its check, against internal photoemission from one group on 12 channels and photoemission from seven groups on silicon. Between channels, a change in the insulator's conduction edge over the channel's valence edge was 0.68 eV off (root mean square), where 0.5 was allowed and predicting no change gives 0.70. A change of insulator was 0.69 eV off for electrons, against 0.64, and 0.87 for holes, against 0.92. Without silica, both were about twice as far off as predicting no change. Against internal photoemission, the conduction edges of insulators other than silica lay 0.5 eV too low on silicon, on average, and 0.5 eV too high on germanium. Barriers for holes were 0.7 eV too high on average, and Al₂O₃'s and HfO₂'s on silicon 0.9 to 2.3 eV too high. Nine of the alloy channels weren't compared, SiGe among them. The channel's gap, which the barrier for electrons subtracts, is unchecked, as are the density, the permittivity and the bonds.", "properties": {}}, "caveats": ["By our own rule, a cell is partly crystallised if its cations' strongest Bragg peak is over half a perfect crystal's. Glassy ones have 0.15 to 0.4 of it, and some lie between.", "The hybrid's gaps of these glasses can miss those of real films by about 2 eV either way. Silica's is 9.9 eV against a measured 8.9 (Afanas'ev and Stesmans, 2000)."], "quench_ps": 14.1, "partly_crystallised": false, "density_g_cm3": 7.904, "optical_permittivity_zz": 3.888, "gap_ev": {"r2scan": 4.478, "hse06": 5.587, "dielectric_dependent_pbe0": 6.414, "dielectric_dependent_pbe0_with_vibrations": 6.29}, "cations": {"Ge": {"anions_around": 4.429, "median_bond_angstrom": 1.76}, "Hf": {"anions_around": 6.357, "median_bond_angstrom": 2.122}}, "largest_force_left_ev_angstrom": 0.03, "structure_from_learned_potential": {"lattice_angstrom": [[11.184, 0.0, 0.0], [0.0, 11.184, 0.0], [0.0, 0.0, 11.184]], "sites_fractional": [["Hf", 0.0943, 0.5862, 0.4319], ["O", 0.9799, 0.6471, 0.2976], ["Hf", 0.906, 0.443, 0.0659], ["Hf", 0.3256, 0.6159, 0.8002], ["Ge", 0.828, 0.5624, 0.3138], ["O", 0.5777, 0.1605, 0.5757], ["O", 0.5227, 0.4363, 0.5068], ["Hf", 0.1988, 0.2115, 0.4477], ["Hf", 0.0194, 0.1656, 0.9663], ["O", 0.9005, 0.5102, 0.4547], ["Hf", 0.7278, 0.9535, 0.9411], ["O", 0.3725, 0.2685, 0.4589], ["O", 0.5228, 0.9704, 0.9397], ["O", 0.0505, 0.6467, 0.5903], ["O", 0.4463, 0.7388, 0.8472], ["O", 0.6268, 0.3626, 0.1437], ["O", 0.1797, 0.2882, 0.2786], ["Hf", 0.6838, 0.277, 0.9883], ["O", 0.2851, 0.0634, 0.5261], ["O", 0.3637, 0.9017, 0.1068], ["O", 0.007, 0.7825, 0.9806], ["Hf", 0.0849, 0.3353, 0.7463], ["O", 0.8081, 0.6014, 0.157], ["Ge", 0.019, 0.6266, 0.8998], ["Ge", 0.228, 0.2978, 0.1297], ["O", 0.2305, 0.6948, 0.4186], ["Hf", 0.6387, 0.59, 0.5122], ["O", 0.1457, 0.0297, 0.9867], ["O", 0.1566, 0.6794, 0.8423], ["O", 0.7548, 0.955, 0.3361], ["O", 0.1866, 0.8789, 0.2701], ["O", 0.6997, 0.4882, 0.656], ["O", 0.0185, 0.5855, 0.0564], ["O", 0.585, 0.8412, 0.1867], ["Ge", 0.327, 0.9416, 0.255], ["O", 0.7049, 0.296, 0.8016], ["O", 0.4151, 0.4966, 0.8907], ["Hf", 0.3389, 0.4146, 0.5755], ["Ge", 0.0659, 0.7992, 0.6075], ["O", 0.6555, 0.7891, 0.9193], ["O", 0.9583, 0.8918, 0.2412], ["O", 0.3421, 0.0907, 0.2965], ["Hf", 0.3465, 0.0332, 0.9697], ["Hf", 0.9134, 0.0315, 0.721], ["O", 0.1654, 0.2599, 0.8859], ["Hf", 0.5761, 0.8348, 0.7496], ["O", 0.8264, 0.1686, 0.3058], ["O", 0.4338, 0.8934, 0.6458], ["Hf", 0.9284, 0.741, 0.1389], ["O", 0.2777, 0.9038, 0.8571], ["O", 0.3663, 0.6044, 0.623], ["O", 0.2194, 0.829, 0.6274], ["O", 0.5112, 0.6918, 0.437], ["Hf", 0.4544, 0.0883, 0.4486], ["Hf", 0.3602, 0.7597, 0.5149], ["O", 0.1088, 0.0225, 0.7326], ["O", 0.0692, 0.3077, 0.0919], ["O", 0.4416, 0.3333, 0.7081], ["O", 0.751, 0.2934, 0.5109], ["O", 0.1906, 0.2676, 0.6178], ["Hf", 0.825, 0.022, 0.1878], ["O", 0.3533, 0.1273, 0.8124], ["O", 0.5935, 0.9697, 0.4723], ["O", 0.6362, 0.7208, 0.6391], ["Hf", 0.5626, 0.3566, 0.3233], ["Hf", 0.8171, 0.4754, 0.7913], ["O", 0.197, 0.4478, 0.4684], ["O", 0.9763, 0.1053, 0.1408], ["O", 0.728, 0.9604, 0.7618], ["O", 0.931, 0.398, 0.6603], ["O", 0.5785, 0.1799, 0.3436], ["Hf", 0.7256, 0.1033, 0.4517], ["O", 0.4141, 0.886, 0.3763], ["Hf", 0.2855, 0.0016, 0.6957], ["Ge", 0.0642, 0.9371, 0.346], ["O", 0.0785, 0.0906, 0.3643], ["Hf", 0.0981, 0.897, 0.8782], ["O", 0.713, 0.0992, 0.0524], ["Hf", 0.9881, 0.242, 0.2619], ["O", 0.2409, 0.4449, 0.7489], ["O", 0.7441, 0.6935, 0.3921], ["O", 0.4871, 0.6275, 0.0878], ["Hf", 0.6113, 0.3169, 0.6497], ["O", 0.9966, 0.4534, 0.8752], ["O", 0.8567, 0.0743, 0.5644], ["Hf", 0.5112, 0.7908, 0.0329], ["O", 0.6907, 0.4836, 0.3561], ["O", 0.0069, 0.2855, 0.445], ["O", 0.2915, 0.4104, 0.0434], ["O", 0.9646, 0.1976, 0.7867], ["O", 0.3123, 0.181, 0.0661], ["O", 0.8822, 0.6377, 0.8214], ["O", 0.4219, 0.4132, 0.2413], ["Ge", 0.89, 0.3635, 0.5123], ["O", 0.9055, 0.4067, 0.2417], ["O", 0.8062, 0.8698, 0.0839], ["Hf", 0.3463, 0.3179, 0.8668], ["O", 0.7554, 0.458, 0.9606], ["O", 0.9162, 0.0078, 0.9093], ["O", 0.0174, 0.8739, 0.4796], ["Hf", 0.6183, 0.8305, 0.3554], ["O", 0.9771, 0.8499, 0.7267], ["O", 0.5043, 0.2981, 0.9581], ["Hf", 0.4721, 0.4551, 0.0742], ["O", 0.8683, 0.2711, 0.0104]]}, "structure_after_r2scan": {"lattice_angstrom": [[11.032, 0.083, 0.133], [0.083, 11.106, -0.118], [0.133, -0.118, 11.364]], "sites_fractional": [["Hf", 0.0971, 0.5862, 0.4282], ["O", 0.9839, 0.6408, 0.2948], ["Hf", 0.9028, 0.4451, 0.0653], ["Hf", 0.3275, 0.6175, 0.8013], ["Ge", 0.8294, 0.5575, 0.3116], ["O", 0.5778, 0.1611, 0.5742], ["O", 0.5243, 0.4375, 0.5094], ["Hf", 0.2002, 0.2156, 0.4433], ["Hf", 0.02, 0.1655, 0.9648], ["O", 0.8916, 0.5133, 0.458], ["Hf", 0.732, 0.9503, 0.9422], ["O", 0.3763, 0.2727, 0.4538], ["O", 0.5242, 0.9661, 0.9373], ["O", 0.0477, 0.6474, 0.585], ["O", 0.4504, 0.7374, 0.8485], ["O", 0.6223, 0.3577, 0.1433], ["O", 0.1791, 0.2901, 0.2769], ["Hf", 0.6822, 0.2753, 0.9886], ["O", 0.2886, 0.0689, 0.5305], ["O", 0.367, 0.9031, 0.1063], ["O", 0.005, 0.7829, 0.9811], ["Hf", 0.0838, 0.3347, 0.7475], ["O", 0.8082, 0.6019, 0.1579], ["Ge", 0.0163, 0.6274, 0.9004], ["Ge", 0.2277, 0.2972, 0.1297], ["O", 0.2341, 0.6932, 0.4205], ["Hf", 0.6466, 0.5886, 0.5137], ["O", 0.1452, 0.0275, 0.9845], ["O", 0.1543, 0.6816, 0.8392], ["O", 0.7543, 0.9544, 0.3332], ["O", 0.1908, 0.873, 0.2711], ["O", 0.6971, 0.4896, 0.6609], ["O", 0.02, 0.5846, 0.0534], ["O", 0.5867, 0.8363, 0.1874], ["Ge", 0.3303, 0.9404, 0.2552], ["O", 0.7042, 0.2969, 0.8012], ["O", 0.4126, 0.4975, 0.8917], ["Hf", 0.3377, 0.4164, 0.5779], ["Ge", 0.0622, 0.8008, 0.6027], ["O", 0.6619, 0.7862, 0.9183], ["O", 0.9606, 0.8929, 0.2402], ["O", 0.3416, 0.0906, 0.3005], ["Hf", 0.345, 0.0294, 0.9671], ["Hf", 0.9089, 0.0354, 0.722], ["O", 0.1655, 0.2598, 0.8838], ["Hf", 0.5771, 0.8354, 0.7524], ["O", 0.8293, 0.1676, 0.3101], ["O", 0.4346, 0.8898, 0.6474], ["Hf", 0.9297, 0.7405, 0.1403], ["O", 0.2774, 0.902, 0.8513], ["O", 0.3663, 0.6059, 0.6252], ["O", 0.216, 0.8336, 0.6232], ["O", 0.5171, 0.6905, 0.4419], ["Hf", 0.4568, 0.0883, 0.4479], ["Hf", 0.3625, 0.7593, 0.5167], ["O", 0.1071, 0.0258, 0.736], ["O", 0.0688, 0.3068, 0.0919], ["O", 0.4393, 0.3325, 0.7062], ["O", 0.7535, 0.2934, 0.515], ["O", 0.1888, 0.2715, 0.6138], ["Hf", 0.8225, 0.0242, 0.1873], ["O", 0.3568, 0.1255, 0.8145], ["O", 0.5948, 0.9673, 0.4741], ["O", 0.6423, 0.7229, 0.639], ["Hf", 0.5538, 0.3572, 0.3264], ["Hf", 0.8119, 0.4759, 0.7948], ["O", 0.1989, 0.4462, 0.4682], ["O", 0.9747, 0.106, 0.1382], ["O", 0.7284, 0.964, 0.7656], ["O", 0.9319, 0.4003, 0.6608], ["O", 0.5821, 0.1796, 0.3449], ["Hf", 0.7282, 0.1018, 0.4538], ["O", 0.4167, 0.8845, 0.3744], ["Hf", 0.2854, 0.0045, 0.6958], ["Ge", 0.0648, 0.9355, 0.3455], ["O", 0.081, 0.0902, 0.3626], ["Hf", 0.0949, 0.895, 0.874], ["O", 0.7113, 0.0984, 0.0529], ["Hf", 0.9878, 0.242, 0.2605], ["O", 0.2384, 0.4475, 0.7503], ["O", 0.7482, 0.6924, 0.3889], ["O", 0.4846, 0.6269, 0.0856], ["Hf", 0.6131, 0.3177, 0.6514], ["O", 0.9927, 0.453, 0.8761], ["O", 0.8583, 0.0734, 0.566], ["Hf", 0.516, 0.7881, 0.0341], ["O", 0.6873, 0.4808, 0.3525], ["O", 0.0086, 0.2895, 0.4412], ["O", 0.2892, 0.4097, 0.0443], ["O", 0.9604, 0.201, 0.7903], ["O", 0.3126, 0.1764, 0.069], ["O", 0.8786, 0.6391, 0.826], ["O", 0.4161, 0.4181, 0.2419], ["Ge", 0.8914, 0.3671, 0.5152], ["O", 0.9029, 0.408, 0.2405], ["O", 0.8074, 0.8695, 0.0855], ["Hf", 0.346, 0.3196, 0.8656], ["O", 0.7501, 0.4585, 0.9636], ["O", 0.9181, 0.007, 0.9079], ["O", 0.0146, 0.8717, 0.4756], ["Hf", 0.62, 0.8278, 0.3539], ["O", 0.9739, 0.8528, 0.7237], ["O", 0.5023, 0.2988, 0.9563], ["Hf", 0.4689, 0.4539, 0.0763], ["O", 0.8671, 0.2718, 0.0118]]}, "run_times": ["r²SCAN and HSE06 on the channel's crystal in our DFT code (8 atoms): 26 s on 16 vCPUs (Intel Xeon).", "melt, quench and vibrations of the glass with PET-MAD, 6 runs (105 atoms): 1,122 to 1,193 s each on 4 vCPUs (Intel Xeon).", "r²SCAN relaxation of the glass in our DFT code, 6 runs (105 atoms): 299 to 1,637 s each on 16 vCPUs (Intel Xeon).", "levels of the glass in our DFT code, once with HSE06 and twice with dielectric-dependent PBE0, 6 runs (105 atoms): 559 to 3,301 s each on 16 vCPUs (Intel Xeon).", "melt and quench of the insulator on the channel with PET-MAD, 10 runs (224 atoms): 444 to 1,572 s each on 16 vCPUs (AMD EPYC, Intel Xeon).", "r²SCAN relaxation of the stack in our DFT code, 10 runs (224 atoms): 157 to 998 s each on 16 vCPUs (AMD EPYC, Intel Xeon)."]}